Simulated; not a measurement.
{"formula": "AlNbO4", "space_group": "Pbcn", "property": "infrared spectrum", "method": {"name": "r²SCAN, from the harmonic vibrations at Γ and the Born charges", "program": "dft", "known_error": "In our tests of r²SCAN on 200 measured infrared and Raman lines of 41 crystals, half of the frequencies were within 1.6% and nine in ten within 7%, soft ones worst, but no intensity was compared with a measurement."}, "notes": ["By symmetry, the optical modes are 8Ag + 10B1g + 8B2g + 10B3g, seen in Raman spectra alone; 9B1u + 7B2u + 9B3u, seen in infrared spectra alone; and 8Au, seen in neither.", "Only a few kinds of bond are examined in naming a mode's motion, so it may also stretch others.", "The lines are at their harmonic, transverse frequencies. Stability away from Γ wasn't calculated. Intensities are areas, averaged over directions and for a mole of the formula as it's written. A relative one has the largest as 100, and is null where symmetry forbids the line. Brackets give the direction of the field that is absorbed. Only the main shares of the kinetic energy are given.", "The remaining notes are on the crystal's structure and ground state.", "In a wide-gap oxide of Ti, V, Nb, Ta, Mo or W, the gap in r²SCAN is typically 0 to 15% below the measured edge of absorption, by our tests."], "caution": "Some of these results are doubtful; see the notes after them.", "structure": {"cell": {"a": 4.478, "b": 11.299, "c": 4.759}, "sites": [["Al", "4c", 0, 0.0662, 0.25], ["Nb", "4c", 0, 0.3331, 0.25], ["O", "8d", 0.2266, 0.1869, 0.0806], ["O", "8d", 0.2324, 0.0572, 0.5773]], "relaxed_in": "r²SCAN", "starting_structure": "a guess, made by putting other elements into another crystal's structure, and relaxing or resizing it with learned potentials"}, "values": {"infrared_active_lines": 25, "strongest_line_cm-1": 112, "its_intensity_km_per_mol": 1324, "total_intensity_km_per_mol": 9762, "highest_polar_longitudinal_frequency_cm-1": 859, "lines": [{"frequency_cm-1": 91, "symmetry": "B1u (∥ c)", "relative_intensity": 47, "raman_active": false, "kinetic_energy": "Nb 45%, O 36%, Al 19%"}, {"frequency_cm-1": 104, "symmetry": "B1g", "relative_intensity": null, "raman_active": true, "kinetic_energy": "Nb 94%"}, {"frequency_cm-1": 112, "symmetry": "B3u (∥ a)", "relative_intensity": 100, "raman_active": false, "kinetic_energy": "O 57%, Nb 30%", "motion": "stretches Nb–O"}, {"frequency_cm-1": 120, "symmetry": "B3g", "relative_intensity": null, "raman_active": true, "kinetic_energy": "Nb 66%, O 31%", "motion": "stretches Nb–O"}, {"frequency_cm-1": 162, "symmetry": "B3g", "relative_intensity": null, "raman_active": true, "kinetic_energy": "O 49%, Nb 35%, Al 16%"}, {"frequency_cm-1": 176, "symmetry": "B3u (∥ a)", "relative_intensity": 58, "raman_active": false, "kinetic_energy": "Nb 51%, O 32%, Al 16%"}, {"frequency_cm-1": 190, "symmetry": "Ag", "relative_intensity": null, "raman_active": true, "kinetic_energy": "Nb 76%"}, {"frequency_cm-1": 208, "symmetry": "B1u (∥ c)", "relative_intensity": 56, "raman_active": false, "kinetic_energy": "Nb 46%, O 38%, Al 17%"}, {"frequency_cm-1": 211, "symmetry": "B2g", "relative_intensity": null, "raman_active": true, "kinetic_energy": "Nb 74%, O 24%"}, {"frequency_cm-1": 222, "symmetry": "Au", "relative_intensity": null, "raman_active": false, "kinetic_energy": "Nb 80%, O 20%"}, {"frequency_cm-1": 226, "symmetry": "B1g", "relative_intensity": null, "raman_active": true, "kinetic_energy": "O 46%, Nb 45%"}, {"frequency_cm-1": 239, "symmetry": "B3g", "relative_intensity": null, "raman_active": true, "kinetic_energy": "Nb 74%, O 18%"}, {"frequency_cm-1": 242, "symmetry": "B1g", "relative_intensity": null, "raman_active": true, "kinetic_energy": "O 59%, Al 31%"}, {"frequency_cm-1": 284, "symmetry": "Au", "relative_intensity": null, "raman_active": false, "kinetic_energy": "O 73%, Al 15%"}, {"frequency_cm-1": 291, "symmetry": "Ag", "relative_intensity": null, "raman_active": true, "kinetic_energy": "O 93%"}, {"frequency_cm-1": 291, "symmetry": "B1u (∥ c)", "relative_intensity": 0, "raman_active": false, "kinetic_energy": "O 74%, Nb 25%"}, {"frequency_cm-1": 303, "symmetry": "B3u (∥ a)", "relative_intensity": 7, "raman_active": false, "kinetic_energy": "O 66%, Nb 31%"}, {"frequency_cm-1": 312, "symmetry": "B2u (∥ b)", "relative_intensity": 56, "raman_active": false, "kinetic_energy": "O 71%, Nb 29%"}, {"frequency_cm-1": 331, "symmetry": "Au", "relative_intensity": null, "raman_active": false, "kinetic_energy": "O 74%, Al 26%"}, {"frequency_cm-1": 331, "symmetry": "B3g", "relative_intensity": null, "raman_active": true, "kinetic_energy": "Al 58%, O 37%"}, {"frequency_cm-1": 342, "symmetry": "B1g", "relative_intensity": null, "raman_active": true, "kinetic_energy": "O 91%"}, {"frequency_cm-1": 349, "symmetry": "B3u (∥ a)", "relative_intensity": 29, "raman_active": false, "kinetic_energy": "O 69%, Al 20%"}, {"frequency_cm-1": 352, "symmetry": "B1u (∥ c)", "relative_intensity": 21, "raman_active": false, "kinetic_energy": "O 76%, Al 24%"}, {"frequency_cm-1": 357, "symmetry": "B2g", "relative_intensity": null, "raman_active": true, "kinetic_energy": "O 91%"}, {"frequency_cm-1": 363, "symmetry": "B1g", "relative_intensity": null, "raman_active": true, "kinetic_energy": "Nb 43%, Al 41%, O 17%"}, {"frequency_cm-1": 375, "symmetry": "B3g", "relative_intensity": null, "raman_active": true, "kinetic_energy": "O 84%"}, {"frequency_cm-1": 394, "symmetry": "B2u (∥ b)", "relative_intensity": 46, "raman_active": false, "kinetic_energy": "O 92%"}, {"frequency_cm-1": 400, "symmetry": "B3u (∥ a)", "relative_intensity": 26, "raman_active": false, "kinetic_energy": "Al 46%, O 43%"}, {"frequency_cm-1": 402, "symmetry": "B1u (∥ c)", "relative_intensity": 84, "raman_active": false, "kinetic_energy": "O 79%, Al 17%", "motion": "stretches Nb–O"}, {"frequency_cm-1": 410, "symmetry": "B2g", "relative_intensity": null, "raman_active": true, "kinetic_energy": "Al 74%, O 19%"}, {"frequency_cm-1": 410, "symmetry": "B3g", "relative_intensity": null, "raman_active": true, "kinetic_energy": "O 79%"}, {"frequency_cm-1": 413, "symmetry": "B1u (∥ c)", "relative_intensity": 0, "raman_active": false, "kinetic_energy": "O 54%, Al 39%", "motion": "stretches Al–O"}, {"frequency_cm-1": 414, "symmetry": "B1g", "relative_intensity": null, "raman_active": true, "kinetic_energy": "O 96%", "motion": "stretches Nb–O"}, {"frequency_cm-1": 414, "symmetry": "Ag", "relative_intensity": null, "raman_active": true, "kinetic_energy": "O 49%, Al 42%"}, {"frequency_cm-1": 431, "symmetry": "Ag", "relative_intensity": null, "raman_active": true, "kinetic_energy": "O 92%", "motion": "stretches Al–O"}, {"frequency_cm-1": 433, "symmetry": "B1g", "relative_intensity": null, "raman_active": true, "kinetic_energy": "O 83%, Al 17%"}, {"frequency_cm-1": 439, "symmetry": "B2g", "relative_intensity": null, "raman_active": true, "kinetic_energy": "O 99%", "motion": "stretches Al–O"}, {"frequency_cm-1": 443, "symmetry": "B3u (∥ a)", "relative_intensity": 0, "raman_active": false, "kinetic_energy": "O 64%, Al 34%"}, {"frequency_cm-1": 446, "symmetry": "B2u (∥ b)", "relative_intensity": 49, "raman_active": false, "kinetic_energy": "Al 73%, O 20%", "motion": "stretches Al–O"}, {"frequency_cm-1": 456, "symmetry": "B3g", "relative_intensity": null, "raman_active": true, "kinetic_energy": "O 99%", "motion": "stretches Nb–O"}, {"frequency_cm-1": 461, "symmetry": "Au", "relative_intensity": null, "raman_active": false, "kinetic_energy": "O 83%, Al 17%"}, {"frequency_cm-1": 462, "symmetry": "Ag", "relative_intensity": null, "raman_active": true, "kinetic_energy": "O 96%"}, {"frequency_cm-1": 490, "symmetry": "B1u (∥ c)", "relative_intensity": 0, "raman_active": false, "kinetic_energy": "O 53%, Al 44%", "motion": "stretches Al–O"}, {"frequency_cm-1": 490, "symmetry": "B2g", "relative_intensity": null, "raman_active": true, "kinetic_energy": "O 98%"}, {"frequency_cm-1": 495, "symmetry": "B3u (∥ a)", "relative_intensity": 30, "raman_active": false, "kinetic_energy": "O 74%, Al 23%", "motion": "stretches Al–O"}, {"frequency_cm-1": 500, "symmetry": "B2u (∥ b)", "relative_intensity": 28, "raman_active": false, "kinetic_energy": "O 97%"}, {"frequency_cm-1": 518, "symmetry": "B1g", "relative_intensity": null, "raman_active": true, "kinetic_energy": "O 84%, Al 16%", "motion": "stretches Al–O"}, {"frequency_cm-1": 523, "symmetry": "Au", "relative_intensity": null, "raman_active": false, "kinetic_energy": "O 94%", "motion": "stretches Nb–O"}, {"frequency_cm-1": 527, "symmetry": "Ag", "relative_intensity": null, "raman_active": true, "kinetic_energy": "O 66%, Al 32%", "motion": "stretches Al–O"}, {"frequency_cm-1": 537, "symmetry": "B3g", "relative_intensity": null, "raman_active": true, "kinetic_energy": "O 91%", "motion": "stretches Al–O"}, {"frequency_cm-1": 538, "symmetry": "B3u (∥ a)", "relative_intensity": 0, "raman_active": false, "kinetic_energy": "O 70%, Al 29%", "motion": "stretches Al–O"}, {"frequency_cm-1": 540, "symmetry": "B1g", "relative_intensity": null, "raman_active": true, "kinetic_energy": "Al 70%, O 27%", "motion": "stretches Al–O"}, {"frequency_cm-1": 545, "symmetry": "B3g", "relative_intensity": null, "raman_active": true, "kinetic_energy": "Al 74%, O 22%", "motion": "stretches Al–O"}, {"frequency_cm-1": 549, "symmetry": "B1u (∥ c)", "relative_intensity": 9, "raman_active": false, "kinetic_energy": "O 77%, Al 20%", "motion": "stretches Al–O"}, {"frequency_cm-1": 565, "symmetry": "Au", "relative_intensity": null, "raman_active": false, "kinetic_energy": "O 86%", "motion": "stretches Al–O and Nb–O"}, {"frequency_cm-1": 582, "symmetry": "B2u (∥ b)", "relative_intensity": 13, "raman_active": false, "kinetic_energy": "O 88%", "motion": "stretches Nb–O and Al–O"}, {"frequency_cm-1": 593, "symmetry": "B2g", "relative_intensity": null, "raman_active": true, "kinetic_energy": "O 86%", "motion": "stretches Al–O"}, {"frequency_cm-1": 597, "symmetry": "Ag", "relative_intensity": null, "raman_active": true, "kinetic_energy": "O 97%", "motion": "stretches Nb–O"}, {"frequency_cm-1": 602, "symmetry": "B3u (∥ a)", "relative_intensity": 39, "raman_active": false, "kinetic_energy": "O 90%", "motion": "stretches Nb–O"}, {"frequency_cm-1": 609, "symmetry": "B1u (∥ c)", "relative_intensity": 27, "raman_active": false, "kinetic_energy": "O 80%", "motion": "stretches Nb–O"}, {"frequency_cm-1": 618, "symmetry": "B2u (∥ b)", "relative_intensity": 7, "raman_active": false, "kinetic_energy": "O 98%", "motion": "stretches Al–O"}, {"frequency_cm-1": 628, "symmetry": "Au", "relative_intensity": null, "raman_active": false, "kinetic_energy": "O 94%", "motion": "stretches Al–O and Nb–O"}, {"frequency_cm-1": 732, "symmetry": "B1g", "relative_intensity": null, "raman_active": true, "kinetic_energy": "O 95%", "motion": "stretches Nb–O"}, {"frequency_cm-1": 734, "symmetry": "B3g", "relative_intensity": null, "raman_active": true, "kinetic_energy": "O 91%", "motion": "stretches Nb–O"}, {"frequency_cm-1": 778, "symmetry": "B2g", "relative_intensity": null, "raman_active": true, "kinetic_energy": "O 89%", "motion": "stretches Nb–O"}, {"frequency_cm-1": 817, "symmetry": "B2u (∥ b)", "relative_intensity": 3, "raman_active": false, "kinetic_energy": "O 99%", "motion": "stretches Nb–O"}, {"frequency_cm-1": 835, "symmetry": "Ag", "relative_intensity": null, "raman_active": true, "kinetic_energy": "O 94%", "motion": "stretches Nb–O"}, {"frequency_cm-1": 844, "symmetry": "Au", "relative_intensity": null, "raman_active": false, "kinetic_energy": "O 77%, Al 18%", "motion": "stretches Al–O and Nb–O"}, {"frequency_cm-1": 858, "symmetry": "B2g", "relative_intensity": null, "raman_active": true, "kinetic_energy": "O 95%", "motion": "stretches Nb–O"}]}, "ground_state": {"method": "r²SCAN", "program": "dft", "energy_above_hull_meV_per_atom": 17, "magnetic_order": "none"}, "notes_on_the_results": {"notes": ["The second strongest line, at 402 cm⁻¹, is 84% as strong as the strongest, so a small error could make them change places.", "The Born charges, as means over directions and each element's atoms, are 3.67 for Al, 6.93 for Nb and −2.65 for O. A line's dipole needn't follow from the mean Born charges, since their principal values run from −5.07 to −1.36 for O.", "The remaining notes are on the crystal's structure and ground state.", "The crystal lies 17 meV per atom above another structure of this formula, one from the Materials Project in space group C2/m."]}, "run_times": {"this_property": ["r²SCAN DFPT Γ-point phonons, permittivity and Born charges with their ground state (24 atoms, 40 k-points, further k-points of its own for the field's response): 37 s on 16 vCPUs (AMD EPYC).", "r²SCAN DFPT Γ-point phonons with their ground state (24 atoms, 168 k-points): 82 s on 16 vCPUs (AMD EPYC).", "Together these used 32 vCPU-minutes."]}}